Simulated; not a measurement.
{"material": "PdSn on InP(001)", "family": "metallic compounds on III–V and II–VI semiconductors", "design": {"semiconductor": "InP", "face": "(001)", "contact": "PdSn"}, "name": "PdSn on InP(001)", "semiconductor": "InP", "semiconductor_face": "(001)", "contact": "PdSn", "contact_structure": "relaxed from COD 9008938", "contact_space_group": "Pnma", "spin": "none, so any magnetic order is left out", "terminating_element": null, "segregated_element": null, "method": "Periodic cells of alternating semiconductor and contact, each with two interfaces and its own orientation of the contact, which takes the strain. The learned potential PET-MAD chose each cell's endings and arrangement. Our DFT code then relaxed all but the semiconductor's middle in r²SCAN (PAW, 480 eV). A barrier joins r²SCAN's Fermi level to the bulk's HSE06 band edges through the electrostatic potential in that middle, with spin–orbit coupling in the valence edge. It and the interface energy are means of the cell's two interfaces. The interface energy is against the bulk semiconductor and the strained contact, whose strain energy is the learned potential's, at the chemical potentials given, which are in the middle of any range that is left free, and against the pure element for any added atoms. That with no reservoir has each cell at the potentials that favour it least, of those that the two crystals allow. A relaxation has settled once its forces are under 0.12 eV/Å and the next step promises under 0.03 eV, or once they are under 0.35 eV/Å and two steps have gained under 0.03 eV.", "check_against_measurements": {"summary": "This method failed its comparison with measurements on such contacts. Against 47 published barriers of cleanly laid contacts on III–V crystals, nearly all pure metals and two on an antimony-covered face, it was 0.30 eV off (root mean square), and 0.19 eV too low on average. The difference between two contacts on one crystal was 0.22 eV off, which is worse than the 0.17 eV of predicting none, though the difference between two semiconductors under one metal did beat that. These compounds, the ordered alloys and interface energies are unchecked. So these values are this method's, and aren't known to be a real contact's.", "properties": {}}, "notes": ["every interface is clean and at 0 K; the search lets the outer 3 to 4 Å of each crystal mix, which for a reactive metal can take up most or all of the contact, as that may be only 11 Å thick", "the search is short and can miss the lowest arrangement, and the barriers have no image lowering or band bending", "the k-mesh is shifted to leave out the zone's centre, so states at a band's very edge aren't sampled; a negative barrier means that the Fermi level lies in the band, and its size is rough", "VASP supplied the band edges' small steps from the k-mesh to the true extrema, and the spin–orbit shift"], "electron_barrier_eV": 0.5, "hole_barrier_eV": 0.83, "hse06_band_gap_eV": 1.34, "interface_energy_J_per_m2": 0.76, "interface_energy_with_no_reservoir_J_per_m2": 1.0, "values_are": "means over the cells", "cells_without_a_result": 0, "barrier_standard_error_eV": 0.1, "barrier_standard_error_is": "from the 0.14 eV by which such a contact's cells usually scatter", "chemical_potentials_against_the_elements_eV": {"In": -0.38, "P": -0.38, "Pd": -0.57, "Sn": -0.57}, "cells": [{"contact_face": "(001)", "contact_strains_percent": [0.2, -3.8], "area_angstrom2": 69.7, "formula": "In40P38Pd30Sn24", "electron_barrier_eV": 0.57, "hole_barrier_eV": 0.77, "interface_energy_J_per_m2": 0.78, "k_mesh": [4, 2, 1], "largest_force_eV_per_angstrom": 0.059, "relaxation_settled": true, "thickest_mixed_layer_angstrom": 0.0, "contact_atoms": 54, "contact_atoms_over_3.6_angstrom_from_the_semiconductors": 36, "structure_from_the_learned_potential": {"lattice_angstrom": [[4.174, 4.174, 0.0], [-8.349, 8.349, 0.0], [1.787, -1.793, 43.342]], "species": ["Sn", "Sn", "Sn", "Sn", "Sn", "Sn", "Pd", "Pd", "Pd", "Pd", "Pd", "Pd", "P", "In", "In", "In", "In", "P", "P", "P", "P", "In", "In", "In", "In", "P", "P", "P", "P", "In", "In", "In", "In", "P", "P", "P", "P", "In", "In", "In", "In", "P", "P", "P", "P", "In", "In", "In", "In", "P", "P", "P", "P", "In", "In", "In", "In", "P", "P", "P", "P", "In", "In", "In", "In", "P", "P", "P", "P", "In", "In", "In", "In", "P", "P", "P", "P", "In", "In", "In", "In", "P", "P", "P", "P", "In", "In", "In", "In", "P", "Pd", "Pd", "Pd", "Pd", "Pd", "Pd", "Sn", "Sn", "Sn", "Sn", "Sn", "Sn", "Pd", "Pd", "Pd", "Pd", "Pd", "Pd", "Sn", "Sn", "Sn", "Sn", "Sn", "Sn", "Pd", "Pd", "Pd", "Pd", "Pd", "Pd", "Sn", "Sn", "Sn", "Sn", "Sn", "Sn", "Pd", "Pd", "Pd", "Pd", "Pd", "Pd"], "cartesian_positions_angstrom": [[-2.889, 3.075, -17.429], [-0.038, 0.368, -17.264], [-5.689, 5.82, -17.107], [0.171, 3.332, -16.342], [-2.638, 5.978, -15.879], [-5.472, 9.001, -15.782], [0.007, 5.906, -15.56], [2.697, 3.322, -15.492], [-2.704, 8.605, -15.174], [-1.988, 3.484, -14.833], [-4.952, 6.608, -14.613], [0.231, 1.35, -14.538], [2.029, 5.299, -14.38], [-3.379, 11.252, -14.042], [-0.347, 8.154, -13.702], [-0.061, 4.36, -13.01], [-3.823, 8.238, -12.786], [0.088, 2.008, -12.084], [-4.216, 5.983, -11.801], [-4.11, 10.462, -11.697], [-0.127, 6.495, -11.692], [-2.011, 2.102, -10.523], [2.021, 2.099, -10.411], [-6.213, 6.249, -10.229], [-2.156, 6.227, -10.219], [2.087, 4.21, -8.951], [-6.247, 8.391, -8.856], [-2.066, 4.093, -8.857], [-2.12, 8.332, -8.768], [4.152, 4.194, -7.428], [0.034, 4.177, -7.413], [0.017, 8.306, -7.37], [-4.206, 8.374, -7.321], [0.007, 2.091, -5.918], [0.006, 6.232, -5.893], [-4.176, 6.243, -5.904], [-4.181, 10.479, -5.898], [-2.087, 10.436, -4.428], [-6.262, 10.436, -4.428], [2.087, 6.262, -4.428], [-2.087, 6.262, -4.428], [-6.262, 8.349, -2.952], [2.087, 4.174, -2.952], [-2.087, 4.174, -2.952], [-2.087, 8.349, -2.952], [0.0, 8.349, -1.476], [-4.174, 8.349, -1.476], [4.174, 4.174, -1.476], [0.0, 4.174, -1.476], [-4.174, 6.262, 0.0], [-4.174, 10.436, 0.0], [0.0, 2.087, 0.0], [0.0, 6.262, 0.0], [2.087, 6.262, 1.476], [-2.087, 6.262, 1.476], [-2.087, 10.436, 1.476], [2.087, 2.087, 1.476], [-2.087, 4.174, 2.952], [-2.087, 8.349, 2.952], [-6.262, 8.349, 2.952], [2.087, 4.174, 2.952], [4.174, 4.174, 4.428], [0.0, 4.174, 4.428], [0.0, 8.349, 4.428], [-4.174, 8.349, 4.428], [-0.027, 2.091, 5.893], [0.007, 6.266, 5.918], [-4.128, 6.253, 5.897], [-4.19, 10.432, 5.904], [-2.061, 10.406, 7.321], [2.045, 2.104, 7.369], [2.091, 6.297, 7.413], [-2.067, 6.241, 7.428], [-6.275, 8.315, 8.768], [2.007, 4.194, 8.855], [-2.041, 8.363, 8.855], [-2.049, 4.174, 8.952], [-4.209, 12.457, 10.217], [-4.183, 8.397, 10.227], [0.014, 8.286, 10.411], [0.018, 4.25, 10.522], [0.237, 1.96, 11.692], [-4.147, 6.328, 11.696], [-4.45, 10.394, 11.801], [-0.077, 6.347, 12.083], [-6.372, 6.622, 12.786], [-1.901, 2.018, 13.01], [-6.454, 10.078, 13.704], [-3.354, 7.051, 14.042], [-0.951, 4.108, 14.369], [-0.732, 6.485, 14.53], [-3.824, 9.653, 14.613], [1.401, 4.267, 14.835], [-5.998, 7.723, 15.179], [-2.93, 4.772, 15.486], [-0.362, 2.091, 15.565], [-1.43, 9.128, 15.781], [-4.454, 11.968, 15.879], [1.241, 6.428, 16.344], [-4.612, 8.918, 17.11], [-1.72, 6.214, 17.263], [0.989, 3.37, 17.431], [-4.409, 6.267, 17.844], [-7.239, 9.043, 17.872], [-1.638, 3.606, 18.174], [-2.383, 8.466, 18.544], [-5.047, 11.118, 18.637], [0.453, 5.639, 18.856], [-6.596, 6.874, 19.339], [-1.045, 1.255, 19.417], [-3.953, 4.132, 19.466], [-3.608, 7.083, 20.485], [-6.391, 9.875, 20.553], [-0.903, 4.324, 20.722], [-3.72, 9.678, 21.236], [1.75, 4.179, 21.312], [-1.029, 6.976, 21.384], [-5.84, 7.612, 21.958], [-0.286, 2.043, 22.032], [-3.139, 4.92, 22.106], [-1.558, 9.208, 22.857], [-4.317, 11.912, 22.622], [1.233, 6.425, 22.788], [-4.514, 8.862, 23.878], [0.963, 3.423, 23.926], [-1.767, 6.223, 24.002], [-4.348, 6.255, 24.797], [-7.181, 9.098, 24.488], [-1.702, 3.595, 24.705], [-2.378, 8.412, 25.497], [-5.035, 11.176, 25.169], [0.398, 5.578, 25.469]]}, "structure_relaxed_in_r2scan": {"lattice_angstrom": [[4.174, 4.174, 0.0], [-8.349, 8.349, 0.0], [1.767, -1.766, 43.3]], "species": ["Sn", "Sn", "Sn", "Sn", "Sn", "Sn", "Pd", "Pd", "Pd", "Pd", "Pd", "Pd", "P", "In", "In", "In", "In", "P", "P", "P", "P", "In", "In", "In", "In", "P", "P", "P", "P", "In", "In", "In", "In", "P", "P", "P", "P", "In", "In", "In", "In", "P", "P", "P", "P", "In", "In", "In", "In", "P", "P", "P", "P", "In", "In", "In", "In", "P", "P", "P", "P", "In", "In", "In", "In", "P", "P", "P", "P", "In", "In", "In", "In", "P", "P", "P", "P", "In", "In", "In", "In", "P", "P", "P", "P", "In", "In", "In", "In", "P", "Pd", "Pd", "Pd", "Pd", "Pd", "Pd", "Sn", "Sn", "Sn", "Sn", "Sn", "Sn", "Pd", "Pd", "Pd", "Pd", "Pd", "Pd", "Sn", "Sn", "Sn", "Sn", "Sn", "Sn", "Pd", "Pd", "Pd", "Pd", "Pd", "Pd", "Sn", "Sn", "Sn", "Sn", "Sn", "Sn", "Pd", "Pd", "Pd", "Pd", "Pd", "Pd"], "cartesian_positions_angstrom": [[-2.85, 3.057, -17.432], [-0.071, 0.34, -17.278], [-5.67, 5.792, -17.116], [0.176, 3.32, -16.328], [-2.593, 5.947, -15.919], [-5.538, 8.972, -15.811], [0.05, 5.902, -15.547], [2.704, 3.28, -15.485], [-2.74, 8.628, -15.174], [-1.999, 3.481, -14.831], [-4.916, 6.575, -14.631], [0.242, 1.309, -14.57], [2.041, 5.244, -14.328], [-3.358, 11.247, -14.038], [-0.323, 8.168, -13.711], [-0.076, 4.37, -13.034], [-3.852, 8.236, -12.777], [0.09, 2.015, -12.095], [-4.22, 5.981, -11.777], [-4.126, 10.468, -11.702], [-0.139, 6.511, -11.705], [-2.006, 2.115, -10.539], [2.001, 2.111, -10.4], [-6.228, 6.254, -10.223], [-2.156, 6.246, -10.216], [2.078, 4.228, -8.955], [-6.255, 8.398, -8.851], [-2.062, 4.103, -8.868], [-2.13, 8.342, -8.762], [4.144, 4.198, -7.426], [0.029, 4.185, -7.411], [0.021, 8.313, -7.381], [-4.214, 8.374, -7.316], [0.003, 2.099, -5.92], [0.004, 6.244, -5.896], [-4.176, 6.243, -5.905], [-4.183, 10.482, -5.898], [-2.087, 10.436, -4.428], [-6.262, 10.436, -4.428], [2.087, 6.262, -4.428], [-2.087, 6.262, -4.428], [-6.262, 8.349, -2.952], [2.087, 4.174, -2.952], [-2.087, 4.174, -2.952], [-2.087, 8.349, -2.952], [0.0, 8.349, -1.476], [-4.174, 8.349, -1.476], [4.174, 4.174, -1.476], [0.0, 4.174, -1.476], [-4.174, 6.262, 0.0], [-4.174, 10.436, 0.0], [0.0, 2.087, 0.0], [0.0, 6.262, 0.0], [2.087, 6.262, 1.476], [-2.087, 6.262, 1.476], [-2.087, 10.436, 1.476], [2.087, 2.087, 1.476], [-2.087, 4.174, 2.952], [-2.087, 8.349, 2.952], [-6.262, 8.349, 2.952], [2.087, 4.174, 2.952], [4.174, 4.174, 4.428], [0.0, 4.174, 4.428], [0.0, 8.349, 4.428], [-4.174, 8.349, 4.428], [-0.016, 2.091, 5.897], [0.013, 6.265, 5.921], [-4.126, 6.253, 5.898], [-4.191, 10.434, 5.906], [-2.059, 10.396, 7.318], [2.054, 2.107, 7.381], [2.1, 6.291, 7.413], [-2.061, 6.231, 7.428], [-6.264, 8.305, 8.763], [2.018, 4.199, 8.87], [-2.034, 8.355, 8.855], [-2.03, 4.165, 8.958], [-4.186, 12.457, 10.216], [-4.178, 8.381, 10.225], [0.028, 8.263, 10.406], [0.032, 4.254, 10.543], [0.254, 1.947, 11.711], [-4.144, 6.311, 11.709], [-4.45, 10.393, 11.775], [-0.066, 6.35, 12.101], [-6.376, 6.581, 12.789], [-1.885, 2.002, 13.044], [-6.426, 10.11, 13.711], [-3.351, 7.07, 14.045], [-1.002, 4.118, 14.337], [-0.765, 6.493, 14.584], [-3.848, 9.684, 14.655], [1.407, 4.254, 14.843], [-5.973, 7.69, 15.184], [-2.968, 4.78, 15.492], [-0.344, 2.125, 15.556], [-1.448, 9.063, 15.825], [-4.478, 12.007, 15.94], [1.249, 6.428, 16.343], [-4.631, 8.92, 17.135], [-1.731, 6.172, 17.292], [0.988, 3.393, 17.444], [-4.431, 6.285, 17.844], [-7.248, 9.072, 17.912], [-1.63, 3.584, 18.196], [-2.384, 8.468, 18.517], [-5.037, 11.123, 18.627], [0.437, 5.65, 18.864], [-6.6, 6.883, 19.367], [-1.054, 1.264, 19.453], [-3.953, 4.14, 19.478], [-3.618, 7.094, 20.472], [-6.396, 9.873, 20.533], [-0.913, 4.304, 20.716], [-3.734, 9.678, 21.242], [1.725, 4.185, 21.304], [-1.03, 6.952, 21.375], [-5.869, 7.616, 21.948], [-0.289, 2.025, 22.019], [-3.144, 4.914, 22.081], [-1.554, 9.203, 22.849], [-4.344, 11.91, 22.604], [1.225, 6.427, 22.789], [-4.508, 8.872, 23.843], [0.963, 3.424, 23.87], [-1.767, 6.225, 23.955], [-4.358, 6.269, 24.8], [-7.173, 9.089, 24.453], [-1.701, 3.615, 24.693], [-2.364, 8.393, 25.479], [-5.066, 11.195, 25.124], [0.42, 5.58, 25.411]]}}, {"contact_face": "(101)", "contact_strains_percent": [6.3, -6.2], "area_angstrom2": 69.7, "formula": "In32P32Pd24Sn24", "electron_barrier_eV": 0.43, "hole_barrier_eV": 0.9, "interface_energy_J_per_m2": 0.73, "k_mesh": [4, 4, 1], "largest_force_eV_per_angstrom": 0.037, "relaxation_settled": true, "thickest_mixed_layer_angstrom": 0.0, "contact_atoms": 48, "contact_atoms_over_3.6_angstrom_from_the_semiconductors": 32, "structure_from_the_learned_potential": {"lattice_angstrom": [[8.349, 0.0, 0.0], [0.0, 8.349, 0.0], [-4.176, 2.22, 37.315]], "species": ["Sn", "Sn", "Pd", "Pd", "Pd", "Pd", "Sn", "Sn", "Sn", "Sn", "Pd", "Pd", "Pd", "Pd", "Sn", "Sn", "In", "In", "In", "In", "P", "P", "P", "P", "In", "In", "In", "In", "P", "P", "P", "P", "In", "In", "In", "In", "P", "P", "P", "P", "In", "In", "In", "In", "P", "P", "P", "P", "In", "In", "In", "In", "P", "P", "P", "P", "In", "In", "In", "In", "P", "P", "P", "P", "In", "In", "In", "In", "P", "P", "P", "P", "In", "In", "In", "In", "P", "P", "P", "P", "Sn", "Sn", "Pd", "Pd", "Pd", "Pd", "Sn", "Sn", "Sn", "Sn", "Pd", "Pd", "Pd", "Pd", "Sn", "Sn", "Pd", "Pd", "Pd", "Pd", "Sn", "Sn", "Sn", "Sn", "Sn", "Sn", "Sn", "Sn", "Pd", "Pd", "Pd", "Pd"], "cartesian_positions_angstrom": [[2.09, 1.276, -15.192], [6.264, 1.276, -15.192], [6.263, 3.939, -15.148], [2.088, 3.939, -15.148], [4.178, 7.944, -15.062], [8.352, 7.944, -15.062], [6.264, 6.434, -14.05], [2.089, 6.434, -14.05], [4.176, 3.996, -13.208], [0.002, 3.996, -13.208], [6.262, 2.356, -12.766], [2.088, 2.356, -12.766], [4.173, 6.495, -12.335], [8.348, 6.495, -12.335], [4.176, 0.736, -12.335], [8.351, 0.736, -12.335], [2.083, 6.288, -10.583], [6.257, 6.288, -10.583], [6.265, 2.035, -10.178], [2.09, 2.035, -10.178], [2.089, 4.243, -8.924], [6.263, 4.243, -8.924], [6.262, 8.258, -8.832], [2.088, 8.258, -8.832], [4.175, 4.188, -7.413], [4.175, 8.335, -7.355], [0.0, 4.188, -7.413], [0.0, 8.335, -7.355], [4.175, 6.245, -5.895], [4.175, 2.1, -5.918], [0.001, 6.245, -5.895], [0.001, 2.1, -5.918], [6.262, 2.087, -4.428], [6.262, 6.262, -4.428], [2.087, 2.087, -4.428], [2.087, 6.262, -4.428], [6.262, 4.174, -2.952], [6.262, 0.0, -2.952], [2.087, 4.174, -2.952], [2.087, 0.0, -2.952], [0.0, 8.349, -1.476], [0.0, 4.174, -1.476], [4.174, 8.349, -1.476], [4.174, 4.174, -1.476], [0.0, 2.087, 0.0], [0.0, 6.262, 0.0], [4.174, 2.087, 0.0], [4.174, 6.262, 0.0], [2.087, 6.262, 1.476], [2.087, 2.087, 1.476], [6.262, 6.262, 1.476], [6.262, 2.087, 1.476], [2.087, 0.0, 2.952], [2.087, 4.174, 2.952], [6.262, 0.0, 2.952], [6.262, 4.174, 2.952], [4.174, 4.174, 4.428], [4.174, 8.349, 4.428], [0.0, 4.174, 4.428], [0.0, 0.0, 4.428], [4.175, 6.271, 5.891], [4.175, 2.076, 5.92], [0.0, 6.271, 5.89], [0.001, 2.076, 5.92], [6.262, 2.05, 7.41], [6.262, 6.292, 7.356], [2.087, 2.05, 7.41], [2.087, 6.292, 7.356], [2.088, 4.194, 8.793], [6.263, 4.193, 8.794], [2.087, -0.031, 8.923], [6.261, -0.032, 8.923], [4.175, 4.371, 10.243], [8.35, 4.371, 10.243], [4.173, 8.225, 10.438], [8.348, 8.225, 10.438], [4.167, 2.183, 11.634], [8.342, 2.183, 11.634], [4.176, 6.184, 12.015], [0.002, 6.183, 12.015], [6.26, 3.126, 13.144], [2.086, 3.126, 13.145], [6.262, 5.794, 13.308], [2.087, 5.794, 13.308], [4.178, 1.452, 13.851], [0.003, 1.452, 13.851], [6.265, 8.23, 14.41], [2.09, 8.23, 14.41], [8.349, 5.811, 15.054], [4.175, 5.811, 15.054], [6.265, 4.284, 16.035], [2.09, 4.284, 16.035], [4.175, 8.283, 16.231], [8.349, 8.283, 16.231], [4.177, 2.613, 16.228], [8.351, 2.613, 16.228], [6.263, 1.754, 17.771], [2.089, 1.754, 17.771], [4.178, 5.79, 17.814], [8.352, 5.79, 17.814], [6.264, 7.479, 17.894], [2.09, 7.479, 17.894], [6.263, 4.289, 18.754], [2.088, 4.288, 18.754], [4.175, 1.781, 19.542], [8.349, 1.781, 19.542], [4.176, 6.943, 20.541], [8.351, 6.943, 20.541], [6.265, 8.636, 20.513], [2.09, 8.636, 20.513], [4.175, 4.322, 20.522], [8.35, 4.322, 20.522]]}, "structure_relaxed_in_r2scan": {"lattice_angstrom": [[8.349, 0.0, 0.0], [0.0, 8.349, 0.0], [-4.174, 2.279, 37.343]], "species": ["Sn", "Sn", "Pd", "Pd", "Pd", "Pd", "Sn", "Sn", "Sn", "Sn", "Pd", "Pd", "Pd", "Pd", "Sn", "Sn", "In", "In", "In", "In", "P", "P", "P", "P", "In", "In", "In", "In", "P", "P", "P", "P", "In", "In", "In", "In", "P", "P", "P", "P", "In", "In", "In", "In", "P", "P", "P", "P", "In", "In", "In", "In", "P", "P", "P", "P", "In", "In", "In", "In", "P", "P", "P", "P", "In", "In", "In", "In", "P", "P", "P", "P", "In", "In", "In", "In", "P", "P", "P", "P", "Sn", "Sn", "Pd", "Pd", "Pd", "Pd", "Sn", "Sn", "Sn", "Sn", "Pd", "Pd", "Pd", "Pd", "Sn", "Sn", "Pd", "Pd", "Pd", "Pd", "Sn", "Sn", "Sn", "Sn", "Sn", "Sn", "Sn", "Sn", "Pd", "Pd", "Pd", "Pd"], "cartesian_positions_angstrom": [[2.088, 1.242, -15.175], [6.263, 1.242, -15.175], [6.263, 3.89, -15.16], [2.088, 3.89, -15.16], [4.176, 7.913, -15.087], [8.35, 7.913, -15.087], [6.263, 6.385, -14.111], [2.088, 6.385, -14.111], [4.175, 3.985, -13.291], [0.001, 3.985, -13.291], [6.263, 2.351, -12.724], [2.088, 2.351, -12.724], [4.176, 6.482, -12.39], [8.35, 6.482, -12.39], [4.176, 0.714, -12.418], [8.35, 0.714, -12.418], [2.088, 6.323, -10.624], [6.263, 6.323, -10.624], [6.262, 2.058, -10.151], [2.087, 2.058, -10.151], [2.088, 4.284, -8.923], [6.262, 4.284, -8.923], [6.262, 8.264, -8.819], [2.088, 8.264, -8.819], [4.175, 4.2, -7.412], [4.175, 8.347, -7.348], [0.0, 4.2, -7.412], [0.0, 8.347, -7.348], [4.175, 6.256, -5.896], [4.175, 2.113, -5.916], [0.0, 6.256, -5.896], [0.0, 2.113, -5.916], [6.262, 2.087, -4.428], [6.262, 6.262, -4.428], [2.087, 2.087, -4.428], [2.087, 6.262, -4.428], [6.262, 4.174, -2.952], [6.262, 0.0, -2.952], [2.087, 4.174, -2.952], [2.087, 0.0, -2.952], [0.0, 8.349, -1.476], [0.0, 4.174, -1.476], [4.174, 8.349, -1.476], [4.174, 4.174, -1.476], [0.0, 2.087, 0.0], [0.0, 6.262, 0.0], [4.174, 2.087, 0.0], [4.174, 6.262, 0.0], [2.087, 6.262, 1.476], [2.087, 2.087, 1.476], [6.262, 6.262, 1.476], [6.262, 2.087, 1.476], [2.087, 0.0, 2.952], [2.087, 4.174, 2.952], [6.262, 0.0, 2.952], [6.262, 4.174, 2.952], [4.174, 4.174, 4.428], [4.174, 8.349, 4.428], [0.0, 4.174, 4.428], [0.0, 0.0, 4.428], [4.174, 6.27, 5.886], [4.174, 2.076, 5.924], [-0.0, 6.27, 5.886], [-0.0, 2.076, 5.924], [6.262, 2.04, 7.419], [6.262, 6.29, 7.351], [2.087, 2.04, 7.419], [2.087, 6.29, 7.351], [2.088, 4.198, 8.798], [6.262, 4.198, 8.798], [2.087, -0.049, 8.931], [6.261, -0.049, 8.931], [4.175, 4.39, 10.243], [8.35, 4.39, 10.243], [4.174, 8.199, 10.451], [8.348, 8.199, 10.451], [4.172, 2.183, 11.584], [8.346, 2.183, 11.584], [4.175, 6.172, 12.046], [0.0, 6.172, 12.046], [6.261, 3.106, 13.086], [2.086, 3.106, 13.086], [6.262, 5.801, 13.34], [2.087, 5.801, 13.34], [4.176, 1.434, 13.8], [0.001, 1.434, 13.8], [6.263, 8.23, 14.463], [2.089, 8.23, 14.463], [8.35, 5.804, 15.105], [4.175, 5.804, 15.105], [6.263, 4.267, 16.049], [2.088, 4.267, 16.049], [4.176, 8.306, 16.253], [8.35, 8.306, 16.253], [4.176, 2.615, 16.205], [8.35, 2.615, 16.205], [6.263, 1.764, 17.768], [2.088, 1.764, 17.768], [4.176, 5.829, 17.864], [8.351, 5.829, 17.864], [6.263, 7.498, 17.918], [2.089, 7.498, 17.918], [6.263, 4.284, 18.764], [2.089, 4.284, 18.764], [4.176, 1.806, 19.527], [8.35, 1.806, 19.527], [4.176, 6.942, 20.533], [8.35, 6.942, 20.533], [6.263, 8.629, 20.501], [2.089, 8.629, 20.501], [4.176, 4.323, 20.537], [8.351, 4.323, 20.537]]}}], "notes_on_the_results": {"notes": ["the search could add or remove atoms at the chemical potentials given, as if from a reservoir, and the interface energy includes what that gained; had the two crystals been their only source, with pure elements left over, the same cells would give 1.00 J/m², or less if those elements reacted in turn"]}, "run_times": ["structure search with the learned potential PET-MAD, 2 runs (112 to 132 atoms): 669 to 779 s each on 16 vCPUs (AMD EPYC, Intel Xeon).", "r²SCAN relaxation in our DFT code, 2 runs (112 to 132 atoms): 89 to 220 s each on 16 vCPUs (AMD EPYC).", "r²SCAN single point in our DFT code (132 atoms): 481 s on 16 vCPUs (AMD EPYC).", "r²SCAN single point in our DFT code (112 atoms): 173 s on 16 vCPUs (AMD EPYC)."]}